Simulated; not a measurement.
{"reaction": "GeMe3(CH2Ph) → GeMe3 + CH2Ph", "what": "Loss of CH2Ph from (benzyl)trimethylgermane as a radical, in the gas", "ligands": {"Me": "methyl", "CH2Ph": "benzyl"}, "about": "Each species is calculated as one uncharged molecule in vacuum, in its lowest form found, whatever its form in a real solid, liquid or vapour. Molecules are chosen to fill series, and some have never been made.", "series": ["Loss of CH2Ph from MMe3(CH2Ph) as a radical, in the gas", "Loss of X from GeMe3X as a radical, in the gas"], "method": {"program": "The DFT code, in Gaussian basis sets, with all electrons and scalar relativity (X2C).", "structures": "Shapes, conformers and spins were searched with the learned potential OrbMol-v2. The lowest few of each spin were then relaxed in PBE0-D3(BJ), which also gave the harmonic vibrations. That used x2c-TZVPPall on C and H, and the energies' basis on other atoms.", "energies": "Single points on those structures, each with a search for lower electronic states, in x2c-TZVPPall (quadruple zeta from K on) with added diffuse functions, and with no counterpoise correction. Open shells are unrestricted, and so is a singlet where that lowers it. Each species has the spin that is lowest in ωB97M-V, which is the main method. ωB97M(2) is a double hybrid.", "CCSD(T)": "On restricted Hartree–Fock orbitals, in x2c-TZVPPall, plus MP2's change on going to x2c-QZVPPall with added diffuse functions. Hf to Hg instead have cc-pwCVTZ-PP and cc-pwCVQZ-PP, with core potentials. The valence is correlated, with any shells just under it, and the rest is frozen. It isn't extrapolated to a complete basis.", "thermal_terms": "An ideal gas at 1 bar, of rigid rotors with PBE0-D3(BJ)'s unscaled harmonic vibrations. The entropy of modes under about 100 cm⁻¹ is damped by Grimme's formula. Only one conformer counts, so entropies and free energies of floppy molecules are rough. All the methods share these terms, and the spin–orbit shift.", "charges_and_bond_orders": "Intrinsic charges and spin populations come from the DFT code's own form of intrinsic atomic orbitals, and bond orders are Wiberg–Mayer indices in similar orbitals.", "spin_orbit_coupling": "Only degenerate radicals' first-order lowering is counted, from their PBE0 orbitals, or for a free atom from the DFT code's built-in PBE atom."}, "check_against_measurements": "On 36 measured main-group bond enthalpies (nearly all to H, halogens or alkyls, and none of them to Ga or In), ωB97M-V is off by a mean of 10 kJ/mol (3.1%), and passes the marks that were set beforehand. Its changes between like molecules are 18% off, and 40 of the 40 clear ones have the right sign. The other methods' mean errors are PBE0-D3(BJ) 4.7% on 39, r²SCAN-D4 5.4% on 39, ωB97M(2) 3.3%, CCSD(T) 3.3% on 38. Cases that the two ωB97M functionals were probably fitted to don't count for those.", "check_of_the_search": "Of 139 random reactions that were searched again, with 2.5 times the effort and other random starts, 0 of 263 species and 2 of 32 saddles came out over 4 kJ/mol lower. The largest fall in a barrier was 41 kJ/mol (13%). The reaction enthalpies moved by a mean of 0.1 kJ/mol (0.04%). That leaves out 1 whose repeat hadn't ended.", "products_less_reactants": {"enthalpy_at_298_K_kJ_per_mol": {"ωB97M-V": 288.6, "PBE0-D3(BJ)": 277.8, "r²SCAN-D4": 259.6, "ωB97M(2)": 298.2, "CCSD(T)": 295.0}, "agreement": "The 5 values agree on its sign. They span 39 kJ/mol, or 13% of ωB97M-V's.", "its_parts_kJ_per_mol": {"ωB97M-V electronic energy": 301.1, "spin–orbit shift": 0.0, "PBE0-D3(BJ) zero-point energy": -13.5, "heating to 298 K": 1.0}, "PBE0-D3(BJ)_entropy_at_298_K_J_per_mol_K": 184, "ωB97M-V_Gibbs_energy_at_1_bar_kJ_per_mol": {"298 K": 234, "500 K": 194, "700 K": 155}, "D3(BJ)_dispersion's_part_of_PBE0's_value_kJ_per_mol": 18.7}, "the_broken_bond_in_PBE0-D3(BJ)": {"ligand": "CH2Ph", "distances_Å": {"Ge–C": 1.976}, "bond_order": 0.84, "relaxed_force_constant_N_per_m": 230, "ligand's_intrinsic_charge_e": -0.27, "ligand's_Bader_charge_e": -0.41, "electronic_energy_to_part_the_unrelaxed_fragments_kJ_per_mol": 341, "their_relaxation_afterwards_kJ_per_mol": {"the rest": 0, "the ligand": -51}}, "ceilings_on_the_rate": {"method": "A rough ceiling, as no path was searched: the equilibrium constant, times the rate at which the two products would rejoin if every collision of hard spheres 5 Å across did so, and at most kT/h. A barrier to rejoining, a change of spin or the need to line up makes the real rate lower, perhaps by powers of ten. It's the forward rate alone, in the high-pressure limit, so a small molecule at a reactor's pressure can be far slower, and a surface far faster. The rates aren't checked against measurements, and an error of 10 kJ/mol changes one 8-fold at 300 °C. The methods share their entropies, whose error can be tenfold too, and isn't in the spread.", "200 °C": {"log10_of_the_rate_per_s": {"ωB97M-V": -12.3, "PBE0-D3(BJ)": -11.1, "r²SCAN-D4": -9.1, "ωB97M(2)": -13.4, "CCSD(T)": -13.0}, "spread_across_methods_in_powers_of_ten": 4.3, "in_ωB97M-V": {"set_by": "the products' parting", "ΔH_kJ_per_mol": 288, "log10_of_the_prefactor_of_exp(−ΔH/RT)_per_s": 19.5}}, "300 °C": {"log10_of_the_rate_per_s": {"ωB97M-V": -6.7, "PBE0-D3(BJ)": -5.7, "r²SCAN-D4": -4.0, "ωB97M(2)": -7.6, "CCSD(T)": -7.3}, "spread_across_methods_in_powers_of_ten": 3.5, "in_ωB97M-V": {"set_by": "the products' parting", "ΔH_kJ_per_mol": 287, "log10_of_the_prefactor_of_exp(−ΔH/RT)_per_s": 19.5}}, "400 °C": {"log10_of_the_rate_per_s": {"ωB97M-V": -2.8, "PBE0-D3(BJ)": -1.9, "r²SCAN-D4": -0.5, "ωB97M(2)": -3.5, "CCSD(T)": -3.3}, "spread_across_methods_in_powers_of_ten": 3.0, "in_ωB97M-V": {"set_by": "the products' parting", "ΔH_kJ_per_mol": 286, "log10_of_the_prefactor_of_exp(−ΔH/RT)_per_s": 19.4}}}, "species": [{"species": "GeMe3(CH2Ph)", "name": "(benzyl)trimethylgermane", "formula": "C10H16Ge", "spin": "singlet", "starts_relaxed": {"by the learned potential": 32, "by DFT, until clearly higher": 3}, "in_PBE0-D3(BJ)": {"bonds_to_the_centre": [{"ligand": "Me", "count": 3, "distances_Å": {"Ge–C": 1.949}, "bond_order": 0.91, "relaxed_force_constant_N_per_m": 258, "ligand's_intrinsic_charge_e": -0.25}, {"ligand": "CH2Ph", "count": 1, "distances_Å": {"Ge–C": 1.976}, "bond_order": 0.84, "relaxed_force_constant_N_per_m": 230, "ligand's_intrinsic_charge_e": -0.27}], "angles_degrees": {"C–Ge–C": [109, 110]}, "centre's_charge_e": {"intrinsic": 1.02, "Bader": 1.6}, "dipole_moment_D": 0.75, "highest_filled_level_eV": -6.5, "orbital_gap_eV": 6.22, "zero_point_energy_kJ_per_mol": 600.7, "entropy_at_298_K_J_per_mol_K": 484, "strongest_harmonic_infrared_bands_[cm⁻¹,km/mol]": [[609, 52], [835, 126], [842, 52], [1255, 60], [3145, 56]], "atoms_Å": "Ge 0.000 0.000 0.000; C -1.820 -0.045 0.696; H -1.993 -0.975 1.238; H -2.538 0.020 -0.122; H -1.993 0.789 1.378; C 1.285 -0.034 1.469; H 1.133 0.821 2.130; H 2.305 0.003 1.086; H 1.170 -0.947 2.055; C 0.293 -1.518 -1.187; H 0.125 -2.453 -0.650; H -0.393 -1.474 -2.033; H 1.315 -1.519 -1.569; C -1.953 2.338 -2.009; C -2.856 2.379 -3.060; C -2.516 1.847 -4.295; C -1.263 1.278 -4.467; C -0.363 1.239 -3.414; C -0.690 1.767 -2.165; C 0.257 1.673 -1.020; H -2.228 2.759 -1.048; H -3.829 2.832 -2.913; H -3.220 1.880 -5.117; H -0.982 0.865 -5.428; H 0.615 0.793 -3.560; H 0.121 2.504 -0.325; H 1.294 1.691 -1.362"}}, {"species": "GeMe3", "name": "trimethylgermanium", "formula": "C3H9Ge", "spin": "doublet", "⟨S²⟩_in_ωB97M-V": 0.751, "starts_relaxed": {"by the learned potential": 16, "by DFT, until clearly higher": 1}, "in_PBE0-D3(BJ)": {"bonds_to_the_centre": [{"ligand": "Me", "count": 3, "distances_Å": {"Ge–C": 1.962}, "bond_order": 0.94, "relaxed_force_constant_N_per_m": 238, "ligand's_intrinsic_charge_e": -0.24}], "angles_degrees": {"C–Ge–C": [110]}, "centre's_charge_e": {"intrinsic": 0.71, "Bader": 1.12}, "centre's_intrinsic_spin_population": 0.85, "dipole_moment_D": 0.63, "highest_filled_level_eV": -5.24, "orbital_gap_eV": 3.33, "zero_point_energy_kJ_per_mol": 285.1, "entropy_at_298_K_J_per_mol_K": 354, "strongest_harmonic_infrared_bands_[cm⁻¹,km/mol]": [[592, 64], [840, 120], [3043, 33], [3132, 24], [3158, 20]], "atoms_Å": "Ge 0.000 0.000 0.000; C 1.305 0.403 -1.408; H 0.815 0.469 -2.379; H 1.784 1.363 -1.193; H 2.074 -0.368 -1.454; C -1.364 1.409 0.058; H -0.885 2.368 0.274; H -2.096 1.201 0.838; H -1.881 1.484 -0.898; C 0.912 -0.106 1.733; H 1.391 0.853 1.950; H 1.676 -0.882 1.718; H 0.201 -0.328 2.529"}}, {"species": "CH2Ph", "name": "benzyl radical", "formula": "C7H7", "smiles": "[CH2]c1ccccc1", "spin": "doublet", "⟨S²⟩_in_ωB97M-V": 0.791}], "run_times": ["search over shapes, conformers and spins, with the learned potential OrbMol-v2, 3 runs (13 to 27 atoms): 38 to 262 s each on 4 vCPUs (AMD EPYC).", "PBE0-D3(BJ) relaxations and vibrations, in the DFT code (27 atoms): 405 s on 16 vCPUs (AMD EPYC).", "single points in four functionals, with PBE0's charges and bond orders, in the DFT code (27 atoms): 89 s on 16 vCPUs (AMD EPYC).", "PBE0-D3(BJ) relaxations and vibrations, in the DFT code, 2 runs (13 to 14 atoms): 67 to 91 s each on 4 vCPUs (AMD EPYC).", "single points in four functionals, with PBE0's charges and bond orders, in the DFT code, 2 runs (13 to 14 atoms): 63 to 86 s each on 4 vCPUs (AMD EPYC).", "CCSD(T) in a triple-zeta basis, and MP2 in a quadruple-zeta one, in the DFT code (27 atoms): 38 s on one H200.", "CCSD(T) in a triple-zeta basis, and MP2 in a quadruple-zeta one, in the DFT code, 2 runs (13 to 14 atoms): 96 to 287 s each on 16 vCPUs (AMD EPYC).", "PBE0-D3(BJ) single points of the two unrelaxed fragments, in the DFT code (13 atoms): 7 s on 8 vCPUs (AMD EPYC)."]}